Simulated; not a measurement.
{"formula": "MnV2SbO8", "space_group": "Cmmm", "property": "magnetocrystalline anisotropy and orbital moments", "method": {"name": "r²SCAN with spin–orbit coupling, by second variation with a local stand-in for r²SCAN's exchange–correlation kernel in the spins' response", "program": "dft", "known_error": "Our tests hardly cover such a crystal, and so don't give its error."}, "notes": ["Orbital moments are means over a site's atoms, within atomic spheres, in second variation, and positive where parallel to the atom's spin.", "The finest k-mesh has 864 points, with 78 empty bands and a smearing of 0.05 eV.", "The anisotropy is for 0 K, and includes the dipolar energy. We haven't tested the orbital moments against measurements.", "An element's sites are numbered as they come in the structure.", "The remaining notes are on the crystal's structure and ground state.", "In our tests on oxides, the gap in r²SCAN with a U missed measured ones by 0.5 eV on average, and was about as often too wide as too narrow.", "r²SCAN+U can choose the wrong magnetic order, or give one to a crystal that really has none."], "caution": "Some of these results are doubtful; see the notes after them.", "values": {"anisotropy_constant_MJ_per_m3": 0.11, "anisotropy_energy_meV_per_magnetic_atom": 0.027, "easy_axis": "b", "hard_axis": "a", "direction_is_clear_of_the_known_error": false, "spin_magnetisation_T": 0.56, "orbital_moments_μB": {"spins along b": {"Mn": -0.017, "V": -0.02}, "spins along c": {"Mn": -0.015, "V": -0.019}}}, "structure": {"cell": {"a": 6.335, "b": 6.369, "c": 6.142}, "sites": [["Mn", "2a", 0, 0, 0], ["V", "4l", 0, 0.5, 0.2427], ["Sb", "2d", 0, 0, 0.5], ["O", "4g", 0.3055, 0, 0], ["O", "4h", 0.3073, 0, 0.5], ["O", "8n", 0, 0.205, 0.2558]], "relaxed_in": "r²SCAN+U (U = 1.7 eV on Mn and 1 eV on V)", "starting_structure": "a calculated one from the Alexandria database"}, "ground_state": {"method": "r²SCAN+U", "program": "dft", "energy_above_hull_meV_per_atom": 22, "magnetic_order": "ferromagnetic"}, "notes_on_the_results": {"notes": ["These values may be far off, even in sign, since it is an insulator whose Mn has 4 of one spin's d orbitals, and none of the other's, over 80% full.", "Spin–orbit coupling is added to the collinear state by second variation. In r²SCAN the spin moments within atomic spheres are Mn 3.27, V 0.91, O1 −0.05 μB. This calculation leaves out the U, so its moments and gap differ from the ground state's. The magnetic atoms are taken to be those of Mn and V. Without spin–orbit coupling, and on a rough k-mesh, the gap is about 0.3 eV.", "The easiest direction comes out as b. Spins along c cost 0.0273 meV per magnetic atom more, and along a, the hardest, 0.1976. The barrier between the first two is K = 0.106 MJ/m³, to within about 0.004 from the k-points and their smearing. K is less than semilocal functionals usually miss by in an insulator, so which direction is easier isn't settled.", "In meV per magnetic atom, the energy along c less that along b is made of +0.0190 from spin–orbit coupling in second variation and +0.0083 from the dipolar fields of every atom's moment, an anion's too (without a sample's shape). Half the change in each element's spin–orbit energy is Mn +0.0327, V −0.0136, Sb −0.0031, O +0.0033. That splits what two elements cause together equally between them, and would add up to the first part if second order were exact.", "The anisotropy field 2|K|/M would be 0.47 T and the hardness 0.65, but no field, magnetic hardness or energy product is given as a value, since K's sign isn't settled.", "The DFT code's own check of how the spins respond is poor here, so second variation may be far off a self-consistent result.", "The remaining notes are on the crystal's structure and ground state.", "The gap depends on the magnetic order: on the k-points of the final runs in r²SCAN+U, an order with opposed spins at +6.7 meV per Mn or V atom has a gap about 0.5 eV wider than the given order's."]}, "run_times": {"this_property": ["r²SCAN single point with force-theorem magnetic anisotropy (12 atoms, 108 k-points, spin-polarised): 49 s on 4 vCPUs (AMD EPYC).", "r²SCAN single point with force-theorem magnetic anisotropy (12 atoms, 108 k-points, 864-point k-mesh for the non-self-consistent bands, spin-polarised): 36 s on 16 vCPUs (AMD EPYC).", "pymatgen, Ewald sums of magnetic dipoles: 1 s on 4 vCPUs (AMD EPYC).", "Together these used 13 vCPU-minutes."]}}